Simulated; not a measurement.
{"material": "In₀.₁₈₇₅Al₀.₅Ga₀.₃₁₂₅N/Al₀.₀₆₂₅Ga₀.₉₃₇₅N on GaN(10−10)", "family": "junctions of wurtzite nitrides and oxides", "design": {"substrate": "GaN", "face": "10-10", "first": "In0.1875Al0.5Ga0.3125N", "second": "Al0.0625Ga0.9375N"}, "junction": "In₀.₁₈₇₅Al₀.₅Ga₀.₃₁₂₅N/Al₀.₀₆₂₅Ga₀.₉₃₇₅N on GaN(10−10)", "substrate": "GaN", "face": "10-10", "method": "VASP. Each layer is strained to the substrate's lattice and relaxed in r²SCAN+rVV10. Its band edges are HSE06's, plus the shift that spin–orbit coupling gives the valence edge in r²SCAN. A superlattice of the two, relaxed in r²SCAN, lines them up. An alloy's conduction edge is the centre of its lowest unfolded valley.", "check_against_measurements": {"summary": "Against ten measured wurtzite junctions, all with GaN or ZnO as one side, changes in the barrier for holes were worse than predicting none. That comes from ScAlN on GaN, which missed a second-hand value (Jin et al., 2020, as quoted by Lonergan et al., 2026) by 0.79 eV. Our DFT code gives the same barrier within 0.01, and the cause is unchecked. Scandium was left out of these rules after that was seen. The other nine missed by 0.07 on average, where their measured barriers average only 0.11 and none is over 0.25, so they miss the bar too. Of four barriers for electrons, two came out at about half the measured value, and one at over twice it. Larger barriers are unchecked, and the gaps weren't scored.", "properties": {"barrier for electrons": {"bar": "missed, with only four measured junctions against the six needed, which were 0.18 eV off on barriers that average 0.33", "least_change_taken_as_resolved": "0.35 eV"}, "barrier for holes": {"bar": "missed, with an error in a change of 0.25 eV, or 0.09 without one junction with scandium, where predicting no change has 0.17 and the bar is half of that", "least_change_taken_as_resolved": "0.35 eV"}}, "failed": {"barrier for holes, counting one junction with scandium, which was then left out of the family": "an error in a change of 0.25 eV, against a bar of 0.09 and 0.17 for predicting no change"}}, "limits": "The atoms are at rest and the interfaces abrupt. Each layer is taken as coherent and uniform, whether or not it could be grown so. This method's gaps are mostly too small, by up to about 0.3 eV in cubic III–V compounds, 0.5 in cubic II–VI ones and 0.9 in ZnO, so it can close a narrow gap that is really open. An alloy's small cell can split its top valence bands without any strain, which lifts its valence edge. The small cell also mixes the valleys, so the conduction edge can lie 0.3 eV above the cell's lowest level, and is then uncertain by about 0.1. ", "definition": "A barrier is the step in energy that a carrier meets in passing from the first layer into the second, as the mean of the superlattice's two interfaces. For electrons it is the second layer's conduction edge less the first's, and for holes the first layer's valence edge less the second's.", "barriers_eV": {"HSE06": {"electrons": 0.055, "holes": -0.14}, "HSE06 with spin–orbit coupling": {"electrons": 0.055, "holes": -0.138}}, "alignment_as_calculated": "of type II, with electrons in the first layer and holes in the second, whose edges lie 3.27 eV apart, though its smaller barrier is near enough to zero for the method's error to change the type", "first_layer": {"material": "In0.1875Al0.5Ga0.3125N", "cell": "one special quasirandom structure of 32 atoms", "unstrained_a_by_Vegards_law_A": 3.209, "mean_strain_in_plane_percent": -0.36, "strain_along_growth_axis_percent": 0.28, "mean_tensile_stress_in_plane_GPa": -2.0, "mean_bond_lengths_A": {"Al–N": 1.908, "Ga–N": 1.953, "In–N": 2.097}, "band_gap_eV": {"HSE06": 3.408, "HSE06 with spin–orbit coupling": 3.407}, "HSE06_valleys_above_conduction_edge_eV": {"Γ": [0.0], "U": [2.0, 1.96, 1.93], "K": [2.61], "M": [2.8, 2.96, 2.76]}, "r2SCAN_splitting_of_top_two_valence_bands_by_strain_and_the_cells_low_symmetry_eV": 0.041, "structure_before_relaxing": {"cell_A": [[10.362, 0.0, 0.0], [0.0, 6.364, 0.0], [0.0, -3.182, 5.57]], "symbols": ["Al", "N", "Ga", "N", "Al", "N", "In", "N", "Al", "N", "Al", "N", "Al", "N", "Al", "N", "Al", "N", "Ga", "N", "Al", "N", "Ga", "N", "Ga", "N", "In", "N", "In", "N", "Ga", "N"], "positions_A": [[1.295, 0.0, 1.857], [3.238, 0.0, 1.857], [3.886, 1.591, 0.928], [0.648, 1.591, 0.928], [1.295, -1.591, 4.642], [3.238, -1.591, 4.642], [3.886, 0.0, 3.714], [0.648, 0.0, 3.714], [1.295, 3.182, 1.857], [3.238, 3.182, 1.857], [3.886, 4.773, 0.928], [0.648, 4.773, 0.928], [1.295, 1.591, 4.642], [3.238, 1.591, 4.642], [3.886, 3.182, 3.714], [0.648, 3.182, 3.714], [6.476, 0.0, 1.857], [8.419, 0.0, 1.857], [9.067, 1.591, 0.928], [5.829, 1.591, 0.928], [6.476, -1.591, 4.642], [8.419, -1.591, 4.642], [9.067, 0.0, 3.714], [5.829, 0.0, 3.714], [6.476, 3.182, 1.857], [8.419, 3.182, 1.857], [9.067, 4.773, 0.928], [5.829, 4.773, 0.928], [6.476, 1.591, 4.642], [8.419, 1.591, 4.642], [9.067, 3.182, 3.714], [5.829, 3.182, 3.714]]}, "structure_after_relaxing": {"cell_A": [[10.362, 0.0, 0.0], [0.0, 6.364, 0.0], [0.0, -3.182, 5.574]], "symbols": ["Al", "N", "Ga", "N", "Al", "N", "In", "N", "Al", "N", "Al", "N", "Al", "N", "Al", "N", "Al", "N", "Ga", "N", "Al", "N", "Ga", "N", "Ga", "N", "In", "N", "In", "N", "Ga", "N"], "positions_A": [[1.311, 0.015, 1.835], [3.169, -0.007, 1.733], [3.869, 1.583, 0.909], [0.677, 1.599, 0.929], [1.26, -1.607, 4.656], [3.125, -1.717, 4.699], [3.855, -0.025, 3.707], [0.745, -0.007, 3.695], [1.348, 3.166, 1.858], [3.248, 3.199, 1.884], [3.806, 4.788, 0.938], [0.879, 4.761, 0.927], [1.317, 1.608, 4.636], [3.213, 1.711, 4.711], [3.814, 3.203, 3.726], [0.725, 3.187, 3.686], [6.449, 0.005, 1.86], [8.338, 0.084, 1.906], [9.051, 1.588, 0.938], [5.849, 1.557, 0.889], [6.484, -1.602, 4.637], [8.412, -1.608, 4.648], [9.104, -0.02, 3.689], [5.962, -0.125, 3.647], [6.38, 3.188, 1.884], [8.335, 3.082, 1.931], [9.129, 4.755, 0.966], [5.716, 4.821, 1.059], [6.468, 1.627, 4.66], [8.572, 1.588, 4.545], [9.12, 3.187, 3.693], [5.7, 3.33, 3.697]]}}, "second_layer": {"material": "Al0.0625Ga0.9375N", "cell": "one special quasirandom structure of 32 atoms", "unstrained_a_by_Vegards_law_A": 3.177, "mean_strain_in_plane_percent": 0.2, "strain_along_growth_axis_percent": -0.16, "mean_tensile_stress_in_plane_GPa": 0.8, "mean_bond_lengths_A": {"Al–N": 1.897, "Ga–N": 1.948}, "band_gap_eV": {"HSE06": 3.323, "HSE06 with spin–orbit coupling": 3.323}, "HSE06_valleys_above_conduction_edge_eV": {"Γ": [0.0], "U": [2.1, 2.09, 2.1], "K": [2.95], "M": [3.07, 3.01, 3.07]}, "r2SCAN_splitting_of_top_two_valence_bands_by_strain_and_the_cells_low_symmetry_eV": 0.019, "structure_before_relaxing": {"cell_A": [[10.362, 0.0, 0.0], [0.0, 6.364, 0.0], [0.0, -3.182, 5.496]], "symbols": ["Al", "N", "Ga", "N", "Ga", "N", "Ga", "N", "Ga", "N", "Ga", "N", "Ga", "N", "Ga", "N", "Ga", "N", "Ga", "N", "Ga", "N", "Ga", "N", "Ga", "N", "Ga", "N", "Ga", "N", "Ga", "N"], "positions_A": [[1.295, 0.0, 1.832], [3.238, 0.0, 1.832], [3.886, 1.591, 0.916], [0.648, 1.591, 0.916], [1.295, -1.591, 4.58], [3.238, -1.591, 4.58], [3.886, 0.0, 3.664], [0.648, 0.0, 3.664], [1.295, 3.182, 1.832], [3.238, 3.182, 1.832], [3.886, 4.773, 0.916], [0.648, 4.773, 0.916], [1.295, 1.591, 4.58], [3.238, 1.591, 4.58], [3.886, 3.182, 3.664], [0.648, 3.182, 3.664], [6.476, 0.0, 1.832], [8.419, 0.0, 1.832], [9.067, 1.591, 0.916], [5.829, 1.591, 0.916], [6.476, -1.591, 4.58], [8.419, -1.591, 4.58], [9.067, 0.0, 3.664], [5.829, 0.0, 3.664], [6.476, 3.182, 1.832], [8.419, 3.182, 1.832], [9.067, 4.773, 0.916], [5.829, 4.773, 0.916], [6.476, 1.591, 4.58], [8.419, 1.591, 4.58], [9.067, 3.182, 3.664], [5.829, 3.182, 3.664]]}, "structure_after_relaxing": {"cell_A": [[10.362, 0.0, 0.0], [0.0, 6.364, 0.0], [0.0, -3.182, 5.494]], "symbols": ["Al", "N", "Ga", "N", "Ga", "N", "Ga", "N", "Ga", "N", "Ga", "N", "Ga", "N", "Ga", "N", "Ga", "N", "Ga", "N", "Ga", "N", "Ga", "N", "Ga", "N", "Ga", "N", "Ga", "N", "Ga", "N"], "positions_A": [[1.287, 0.0, 1.831], [3.186, -0.0, 1.83], [3.873, 1.585, 0.92], [0.671, 1.556, 0.938], [1.29, -1.59, 4.579], [3.242, -1.591, 4.577], [3.873, -0.0, 3.656], [0.671, 0.0, 3.624], [1.29, 3.182, 1.829], [3.242, 3.182, 1.83], [3.873, 4.779, 0.92], [0.671, 4.808, 0.938], [1.29, 1.59, 4.579], [3.242, 1.591, 4.577], [3.882, 3.182, 3.663], [0.65, 3.182, 3.664], [6.473, 0.0, 1.831], [8.422, -0.0, 1.83], [9.073, 1.588, 0.918], [5.827, 1.589, 0.919], [6.472, -1.589, 4.579], [8.428, -1.588, 4.579], [9.073, -0.0, 3.661], [5.827, 0.0, 3.662], [6.472, 3.182, 1.829], [8.428, 3.182, 1.826], [9.073, 4.776, 0.918], [5.827, 4.775, 0.919], [6.472, 1.589, 4.579], [8.428, 1.588, 4.579], [9.063, 3.182, 3.663], [5.836, 3.182, 3.664]]}}, "superlattice_before_relaxing": {"cell_A": [[10.362, 0.0, 0.0], [0.0, 6.364, 0.0], [0.0, 0.0, 22.136]], "symbols": ["Al", "N", "Ga", "N", "Al", "N", "In", "N", "Al", "N", "Al", "N", "Al", "N", "Al", "N", "Al", "N", "Ga", "N", "Al", "N", "Ga", "N", "Ga", "N", "In", "N", "In", "N", "Ga", "N", "Al", "N", "Ga", "N", "Al", "N", "In", "N", "Al", "N", "Al", "N", "Al", "N", "Al", "N", "Al", "N", "Ga", "N", "Al", "N", "Ga", "N", "Ga", "N", "In", "N", "In", "N", "Ga", "N", "Al", "N", "Ga", "N", "Ga", "N", "Ga", "N", "Ga", "N", "Ga", "N", "Ga", "N", "Ga", "N", "Ga", "N", "Ga", "N", "Ga", "N", "Ga", "N", "Ga", "N", "Ga", "N", "Ga", "N", "Ga", "N", "Al", "N", "Ga", "N", "Ga", "N", "Ga", "N", "Ga", "N", "Ga", "N", "Ga", "N", "Ga", "N", "Ga", "N", "Ga", "N", "Ga", "N", "Ga", "N", "Ga", "N", "Ga", "N", "Ga", "N", "Ga", "N"], "positions_A": [[1.311, 0.015, 1.835], [3.169, 6.357, 1.733], [3.869, 1.583, 0.909], [0.677, 1.599, 0.929], [1.26, 4.757, 4.656], [3.125, 4.647, 4.699], [3.855, 6.339, 3.707], [0.745, 6.357, 3.695], [1.348, 3.166, 1.858], [3.248, 3.199, 1.884], [3.806, 4.788, 0.938], [0.879, 4.761, 0.927], [1.317, 1.608, 4.636], [3.213, 1.711, 4.711], [3.814, 3.203, 3.726], [0.725, 3.187, 3.686], [6.449, 0.005, 1.86], [8.338, 0.084, 1.906], [9.051, 1.588, 0.938], [5.849, 1.557, 0.889], [6.484, 4.762, 4.637], [8.412, 4.756, 4.648], [9.104, 6.344, 3.689], [5.962, 6.239, 3.647], [6.38, 3.188, 1.884], [8.335, 3.082, 1.931], [9.129, 4.755, 0.966], [5.716, 4.821, 1.059], [6.468, 1.627, 4.66], [8.572, 1.588, 4.545], [9.12, 3.187, 3.693], [5.7, 3.33, 3.697], [1.311, 3.197, 7.409], [3.169, 3.175, 7.307], [3.869, 4.765, 6.483], [0.677, 4.781, 6.503], [1.26, 1.575, 10.229], [3.125, 1.465, 10.272], [3.855, 3.157, 9.281], [0.745, 3.175, 9.269], [1.348, 6.348, 7.431], [3.248, 0.017, 7.457], [3.806, 1.606, 6.511], [0.879, 1.579, 6.501], [1.317, 4.79, 10.21], [3.213, 4.893, 10.284], [3.814, 0.021, 9.3], [0.725, 0.005, 9.26], [6.449, 3.187, 7.434], [8.338, 3.266, 7.48], [9.051, 4.77, 6.512], [5.849, 4.739, 6.463], [6.484, 1.58, 10.211], [8.412, 1.574, 10.221], [9.104, 3.162, 9.263], [5.962, 3.057, 9.22], [6.38, 0.006, 7.458], [8.335, 6.264, 7.505], [9.129, 1.573, 6.54], [5.716, 1.639, 6.633], [6.468, 4.809, 10.233], [8.572, 4.77, 10.119], [9.12, 0.005, 9.267], [5.7, 0.148, 9.27], [1.287, -0.0, 12.978], [3.186, -0.0, 12.977], [3.873, 1.585, 12.067], [0.671, 1.556, 12.085], [1.29, 4.774, 15.726], [3.242, 4.773, 15.724], [3.873, -0.0, 14.803], [0.671, -0.0, 14.771], [1.29, 3.182, 12.977], [3.242, 3.182, 12.977], [3.873, 4.779, 12.067], [0.671, 4.808, 12.085], [1.29, 1.59, 15.726], [3.242, 1.591, 15.724], [3.882, 3.182, 14.811], [0.65, 3.182, 14.812], [6.473, 0.0, 12.978], [8.422, 6.364, 12.977], [9.073, 1.588, 12.065], [5.827, 1.589, 12.066], [6.472, 4.775, 15.726], [8.428, 4.776, 15.726], [9.073, 6.364, 14.808], [5.827, -0.0, 14.809], [6.472, 3.182, 12.976], [8.428, 3.182, 12.974], [9.073, 4.776, 12.065], [5.827, 4.775, 12.066], [6.472, 1.589, 15.726], [8.428, 1.588, 15.726], [9.063, 3.182, 14.811], [5.836, 3.182, 14.812], [1.287, 3.182, 18.473], [3.186, 3.182, 18.471], [3.873, 4.767, 17.561], [0.671, 4.738, 17.579], [1.29, 1.592, 21.22], [3.242, 1.591, 21.218], [3.873, 3.182, 20.298], [0.671, 3.182, 20.266], [1.29, 0.0, 18.471], [3.242, -0.0, 18.471], [3.873, 1.597, 17.561], [0.671, 1.626, 17.579], [1.29, 4.772, 21.22], [3.242, 4.773, 21.218], [3.882, 0.0, 20.305], [0.65, -0.0, 20.306], [6.473, 3.182, 18.472], [8.422, 3.182, 18.471], [9.073, 4.77, 17.559], [5.827, 4.771, 17.56], [6.472, 1.593, 21.22], [8.428, 1.594, 21.22], [9.073, 3.182, 20.302], [5.827, 3.182, 20.304], [6.472, 0.0, 18.47], [8.428, 0.0, 18.468], [9.073, 1.594, 17.559], [5.827, 1.593, 17.56], [6.472, 4.771, 21.22], [8.428, 4.77, 21.22], [9.063, 6.364, 20.305], [5.836, -0.0, 20.306]]}, "superlattice_after_relaxing": {"cell_A": [[10.362, 0.0, 0.0], [0.0, 6.364, 0.0], [0.0, 0.0, 22.136]], "symbols": ["Al", "N", "Ga", "N", "Al", "N", "In", "N", "Al", "N", "Al", "N", "Al", "N", "Al", "N", "Al", "N", "Ga", "N", "Al", "N", "Ga", "N", "Ga", "N", "In", "N", "In", "N", "Ga", "N", "Al", "N", "Ga", "N", "Al", "N", "In", "N", "Al", "N", "Al", "N", "Al", "N", "Al", "N", "Al", "N", "Ga", "N", "Al", "N", "Ga", "N", "Ga", "N", "In", "N", "In", "N", "Ga", "N", "Al", "N", "Ga", "N", "Ga", "N", "Ga", "N", "Ga", "N", "Ga", "N", "Ga", "N", "Ga", "N", "Ga", "N", "Ga", "N", "Ga", "N", "Ga", "N", "Ga", "N", "Ga", "N", "Ga", "N", "Ga", "N", "Al", "N", "Ga", "N", "Ga", "N", "Ga", "N", "Ga", "N", "Ga", "N", "Ga", "N", "Ga", "N", "Ga", "N", "Ga", "N", "Ga", "N", "Ga", "N", "Ga", "N", "Ga", "N", "Ga", "N", "Ga", "N"], "positions_A": [[1.313, 0.004, 1.863], [3.178, 6.339, 1.681], [3.874, 1.611, 0.924], [0.687, 1.607, 1.021], [1.268, 4.758, 4.671], [3.133, 4.652, 4.697], [3.849, 6.337, 3.68], [0.76, 6.356, 3.717], [1.349, 3.179, 1.906], [3.255, 3.218, 1.899], [3.865, 4.763, 0.918], [0.83, 4.756, 1.002], [1.323, 1.608, 4.65], [3.224, 1.708, 4.703], [3.824, 3.208, 3.732], [0.73, 3.188, 3.721], [6.469, -0.015, 1.84], [8.352, 0.078, 1.912], [9.066, 1.595, 0.974], [5.832, 1.557, 0.978], [6.489, 4.759, 4.634], [8.415, 4.758, 4.659], [9.115, 6.339, 3.694], [5.958, 6.216, 3.621], [6.404, 3.205, 1.873], [8.35, 3.097, 1.943], [9.078, 4.759, 0.899], [5.792, 4.816, 0.926], [6.467, 1.614, 4.628], [8.575, 1.584, 4.557], [9.127, 3.191, 3.705], [5.71, 3.337, 3.682], [1.315, 3.196, 7.405], [3.176, 3.171, 7.305], [3.873, 4.764, 6.48], [0.683, 4.78, 6.506], [1.265, 1.565, 10.189], [3.129, 1.452, 10.266], [3.846, 3.167, 9.293], [0.743, 3.173, 9.256], [1.349, 6.349, 7.42], [3.251, 0.02, 7.445], [3.818, 1.606, 6.505], [0.875, 1.58, 6.503], [1.263, 4.799, 10.192], [3.159, 4.912, 10.252], [3.812, 0.019, 9.283], [0.714, 0.007, 9.228], [6.451, 3.19, 7.424], [8.342, 3.278, 7.506], [9.058, 4.77, 6.519], [5.852, 4.738, 6.453], [6.48, 1.58, 10.173], [8.397, 1.573, 10.194], [9.107, 3.176, 9.293], [5.955, 3.07, 9.207], [6.385, -0.001, 7.448], [8.337, 6.251, 7.528], [9.121, 1.574, 6.561], [5.731, 1.636, 6.616], [6.51, 4.805, 10.233], [8.625, 4.771, 10.253], [9.119, -0.008, 9.292], [5.703, 0.128, 9.263], [1.284, 0.012, 12.953], [3.174, 0.02, 13.019], [3.868, 1.558, 12.053], [0.661, 1.548, 11.998], [1.287, 4.774, 15.713], [3.24, 4.77, 15.729], [3.87, 0.005, 14.823], [0.663, 0.002, 14.752], [1.291, 3.167, 12.934], [3.239, 3.165, 12.961], [3.816, 4.807, 12.089], [0.72, 4.814, 12.026], [1.288, 1.59, 15.718], [3.236, 1.596, 15.737], [3.876, 3.178, 14.805], [0.65, 3.18, 14.782], [6.462, 0.021, 12.997], [8.419, 6.363, 12.967], [9.061, 1.583, 12.034], [5.846, 1.59, 11.979], [6.466, 4.773, 15.727], [8.425, 4.774, 15.715], [9.067, 6.366, 14.8], [5.825, 0.015, 14.829], [6.459, 3.164, 12.986], [8.426, 3.177, 12.959], [9.129, 4.774, 12.096], [5.757, 4.778, 12.201], [6.469, 1.592, 15.747], [8.426, 1.589, 15.711], [9.06, 3.179, 14.798], [5.831, 3.169, 14.824], [1.283, 3.183, 18.479], [3.179, 3.185, 18.476], [3.868, 4.768, 17.569], [0.668, 4.739, 17.578], [1.281, 1.601, 21.268], [3.233, 1.607, 21.227], [3.871, 3.178, 20.293], [0.671, 3.185, 20.283], [1.287, -0.0, 18.488], [3.237, -0.002, 18.49], [3.864, 1.597, 17.573], [0.672, 1.625, 17.58], [1.34, 4.763, 21.245], [3.289, 4.757, 21.256], [3.877, 0.006, 20.328], [0.655, -0.004, 20.345], [6.472, 3.179, 18.482], [8.421, 3.169, 18.443], [9.068, 4.771, 17.551], [5.826, 4.771, 17.569], [6.471, 1.593, 21.26], [8.44, 1.597, 21.249], [9.068, 3.167, 20.267], [5.82, 3.165, 20.313], [6.469, 0.005, 18.479], [8.428, 0.013, 18.445], [9.077, 1.593, 17.534], [5.818, 1.595, 17.573], [6.422, 4.775, 21.21], [8.36, 4.769, 21.065], [9.059, 6.379, 20.279], [5.826, 0.021, 20.312]]}, "run_times": ["r²SCAN+rVV10 relaxation of a strained layer in VASP, 2 runs (32 atoms): 1,150 to 1,384 s each on 16 vCPUs (Intel Xeon).", "r²SCAN and HSE06 levels of a strained layer in VASP, 2 runs (32 atoms): 2,072 to 3,501 s each on 16 vCPUs (AMD EPYC, Intel Xeon).", "r²SCAN levels of a strained layer, without and with spin–orbit coupling, in VASP, 2 runs (32 atoms): 553 to 763 s each on 16 vCPUs (AMD EPYC, Intel Xeon).", "r²SCAN relaxation of the superlattice in VASP (128 atoms): 1,841 s on 60 vCPUs (AMD EPYC)."]}